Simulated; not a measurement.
{"formula": "TaVRhIr", "space_group": "I-4m2", "property": "optical response and colour of a metal", "method": {"name": "r²SCAN", "program": "dft", "known_error": "In our tests on 21 metals, its reflectance near 633 nm missed the measured one by 4 percentage points in the median, but by 19 to 28 in copper, TiN and AuAl₂, and in an earlier test by 38 in VN."}, "notes": ["The spectrum is that of independent particles, without local fields or spin–orbit coupling. The free electrons' damping isn't calculated, but taken as 0.1 eV. The transitions between bands are smeared by 0.1 eV, and their lifetimes, which would smooth peaks and dips, are left out.", "A reflectance is a flat surface's at normal incidence, and the colour is that of its mirror reflection in daylight. They and ε are means over polarisations. The film is free-standing and has that mean ε, and the sunlight is AM1.5G. The sphere is far smaller than the wavelength, and a value for a range is a mean over photon energy. The dip is the lowest clear local minimum from 390 to 750 nm, and its place is only rough.", "These are the figures of the magnetic order that is given, and can change much with that order. The plasma energy and colour can be far off if the moments are false. Its magnetic order, with its orbitals, has less symmetry than the structure, and so adds to any difference between polarisations. Domains, or warmth, would average that part out.", "The lowest plasmon is taken as the first energy at which ε₁ rises through zero with an ε₂ under 2, or under 5 if that zero is sharp. The strongest peak of energy loss can lie far higher. Over 8 eV ε₁ often grazes zero, so the plasmon can be many eV wide, and another zero could have counted. Its energy hasn't been tested against measurement.", "The remaining notes are on the crystal's structure and ground state.", "r²SCAN can give a metal moments that are too large, or that the real one lacks, and can choose the wrong order."], "caution": "The crystal's structure or ground state is in some doubt; see the notes after the results.", "values": {"unscreened_plasma_energy_of_free_electrons_eV": 4.42, "polarisation_of_plasmon_and_onset": "across c", "lowest_plasmon_eV": 9.69, "interband_onset_eV": null, "reflectance_percent": {"450 nm": 60, "550 nm": 56, "633 nm": 55, "650 nm": 56}, "permittivity_at_633_nm": {"ε1": 7.0, "ε2": 28}, "dip_in_reflectance": {"wavelength_nm": 610, "reflectance_percent": 55}, "interband_ε2": {"0.5 eV": 85, "0.75 eV": 38, "1 eV": 30, "1.25 eV": 29, "1.5 eV": 32, "2 eV": 27, "3 eV": 23, "5 eV": 14}, "colour_CIELAB": {"L*": 80, "a*": 0, "b*": -3, "C*": 3}, "sunlight_absorbed_by_an_opaque_piece_percent": 40, "daylight_through_a_10_nm_film_percent": 15, "width_of_hyperbolic_range_eV": null, "absorption_of_a_small_sphere_in_water_um2_per_um3": {"400 to 700 nm": 9.0, "700 to 1350 nm": 4.3}, "mean_interband_ε2_from_800_to_2500_nm": 37}, "structure": {"cell": {"a": 4, "c": 7.423}, "sites": [["Ta", "2a", 0, 0, 0], ["V", "2b", 0, 0, 0.5], ["Rh", "2c", 0, 0.5, 0.25], ["Ir", "2d", 0, 0.5, 0.75]], "relaxed_in": "r²SCAN", "starting_structure": "a calculated one from the Alexandria database"}, "ground_state": {"method": "r²SCAN", "program": "dft", "energy_above_hull_meV_per_atom": 44, "magnetic_order": "antiferromagnetic"}, "notes_on_the_results": {"notes": ["The free electrons' plasma energy is 4.42 eV (4.6 across c and 4.1 along c). The plasmon is given for light polarised across c, where the crystal conducts best. That polarisation's ε₁ first rises through zero at 0.89 eV, but with an ε₂ of 36 that is too damped to count as a plasmon. The lowest zero that is sharp, or has little loss, is the plasmon at 9.69 eV.", "For light polarised across c, the ε₂ of the transitions between bands is already over 1 at 0.3 eV, the lowest energy that is looked at, so no onset is given. A clear window, in which it stays under 1 just above the plasmon, is looked for only where the plasmon lies under 5 eV.", "At 633 nm, depending on the polarisation, it reflects 58% across c and 51% along c, a contrast of 7 points.", "The absorption of a small sphere of it in water has no strong, clear peak between 0.5 and 5 eV, but rises to 38 μm² per μm³ by 5 eV. The sphere's plasmon needs ε₁ near −3.5 and a small ε₂.", "From 2.63 eV to 4.41 eV, ε₁ is negative for one polarisation and positive for another, and that is the widest of several such stretches. But to count as hyperbolic it has to be larger in size than ε₂ in both, and no such range is 0.05 eV wide. Within that stretch it comes nearest at 4.08 eV, where ε is −5.5 + 16i across c and 2.9 + 18i along c.", "The order of its spins splits polarisations that the structure makes alike, so its contrast between polarisations and any hyperbolic range may owe something to that order, and aren't given as values.", "The remaining notes are on the crystal's structure and ground state.", "In its magnetic order, a distortion strains the crystal by up to 0.4%, which is averaged out in the structure that is given."]}, "run_times": {"this_property": ["r²SCAN single point with independent-particle optics (8 atoms, 720 k-points, 360-point k-mesh for the optics, 139 bands, k·p interpolation between the k-points, spin-polarised): 2.4 min on 16 vCPUs (AMD EPYC)."]}}